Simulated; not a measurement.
{"formula": "Ba2Ca3Mg2", "space_group": "Cmmm", "property": "Bader charges", "method": {"name": "r²SCAN, with Bader's analysis of the density", "program": "our DFT code", "known_error": "In our tests on over 100 crystals, our DFT code's and VASP's mean charges of an element differed by 0.01 e in the median, and by about 0.3 e at most, in perchlorates, where our DFT code's match a calculation with all the electrons."}, "notes": ["Sites are numbered by element in the order of the structure's list, and are given only where an element's atoms differ by 0.05 e or more.", "A Bader charge is not an oxidation state: in a salt it's usually smaller, and in an alloy it also counts how the atoms share the space.", "Our own script averages the atoms' charges, and gives any maximum of the density on a bond between two like atoms of a non-metal or metalloid to those atoms."], "caution": "Some of these results are doubtful; see the notes after them.", "structure": {"cell": {"a": 4.237, "b": 34.342, "c": 4.126}, "sites": [["Ba", "4i", 0, 0.1913, 0], ["Ca", "2c", 0.5, 0, 0.5], ["Ca", "4i", 0, 0.0727, 0], ["Mg", "4j", 0, 0.3775, 0.5]], "relaxed_in": "r²SCAN", "starting_structure": "a calculated one from the Alexandria database"}, "values": {"mean_charges_e": null}, "ground_state": {"method": "r²SCAN", "program": "our DFT code", "energy_above_hull_meV_per_atom": 43, "magnetic_order": "ferromagnetic", "kind_of_order_is_decided_in_this_method": false}, "notes_on_the_results": {"notes": ["A run for this analysis departs from the ground state's: a moment differs by 0.35 μB. So one of the two isn't converged, or they are in different states. For that reason its figures, which follow, don't count as the crystal's values.", "Bader charges, in e, as each element's mean: Ba +0.63, Ca +0.75 and Mg −1.76.", "Where an element's atoms differ, their charges by site are: Ca1 +0.33 and Ca2 +0.95.", "The atoms' regions have mean volumes, in Å³, of: Ba 48.5, Ca 28.6 and Mg 58.7.", "The remaining notes are on the crystal's structure and ground state.", "The magnetic order is undecided, since the lowest states are too close to rank with confidence. DFT often gives a metal weak moments that the real one lacks, so this one's may not be real."]}, "run_times": {"this_property": ["Our DFT code, r²SCAN single point with Bader charges (7 atoms, 288 k-points, spin-polarised): 64 s on 16 vCPUs (AMD EPYC)."]}}